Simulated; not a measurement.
{"formula": "C6H7ClCoN2O3", "space_group": "P2_1/c", "property": "effective masses", "method": {"name": "r²SCAN+rVV10 without spin–orbit coupling or phonons, as the bare bands' conductivity masses, averaged over each edge's carriers at 300 K", "program": "The DFT code and BoltzTraP2 26.3.1"}, "notes": ["A carrier's mass is the harmonic mean over directions.", "The distance to the next band is the least at one k-point, among the states within 0.1 eV of the edge.", "The moments are held in their order, which a real crystal may have lost at 300 K. Another order, even of nearly the same energy, can halve or double a heavy mass.", "Values are capped at 50 mₑ. A heavier mass is only rough, and the interpolation's noise can make it far too light.", "The remaining notes are on the crystal's structure and ground state.", "Without a U, the gap in r²SCAN+rVV10 of a compound with moments on an open d shell can be several times too narrow.", "r²SCAN+rVV10 can choose the wrong magnetic order, or give one to a crystal that really has none."], "caution": "Some of these results are doubtful; see the notes after them.", "values": {"electron_mass_mₑ": 19, "electron_masses_by_direction_mₑ": {"along b": 14, "at 13° from a": 16, "at 13° from the normal to the ab plane": 48}, "electron_mass_within_layers_mₑ": 17, "electron_density_of_states_mass_mₑ": 12, "effective_density_of_conduction_states_at_300_K_per_cm3": 9.9e+20, "distance_to_the_next_conduction_band_of_its_spin_eV": 0.0, "hole_mass_mₑ": "over 50", "hole_masses_by_direction_mₑ": {"along b": 29, "at 6° from c": "over 50", "at 6° from the normal to the bc plane": "over 50"}, "hole_mass_within_layers_mₑ": "over 50", "hole_density_of_states_mass_mₑ": 18, "effective_density_of_valence_states_at_300_K_per_cm3": 1.9e+21, "distance_to_the_next_valence_band_of_its_spin_eV": 0.0}, "structure": {"cell": {"a": 7.282, "b": 9.943, "c": 12.873, "beta": 120.11}, "sites": [["Co", "4e", 0.1529, 0.2015, 0.2673], ["C", "4e", 0.1574, 0.5943, 0.7942], ["C", "4e", 0.1652, 0.6184, 0.1418], ["C", "4e", 0.2457, 0.6058, 0.4749], ["C", "4e", 0.2678, 0.6977, 0.8902], ["C", "4e", 0.4412, 0.6334, 0.5757], ["C", "4e", 0.468, 0.6747, 0.9877], ["O", "4e", 0.0529, 0.1353, 0.392], ["O", "4e", 0.0376, 0.115, 0.7775], ["O", "4e", 0.2628, 0.0055, 0.2949], ["N", "4e", 0.1567, 0.6919, 0.3827], ["N", "4e", 0.4467, 0.2434, 0.9177], ["H", "4e", 0.123, 0.1849, 0.4689], ["H", "4e", 0.1761, 0.5813, 0.0651], ["H", "4e", 0.1594, 0.5147, 0.4688], ["H", "4e", 0.2319, 0.5432, 0.2125], ["H", "4e", 0.2544, 0.7121, 0.1749], ["H", "4e", 0.4417, 0.0878, 0.5102], ["H", "4e", 0.4939, 0.0673, 0.847], ["Cl", "4e", 0.286, 0.2359, 0.1363]], "relaxed_in": "r²SCAN+rVV10", "starting_structure": "a measured one from the Crystallography Open Database"}, "ground_state": {"method": "r²SCAN+rVV10", "program": "dft", "energy_above_hull_meV_per_atom": 227, "magnetic_order": "antiferromagnetic"}, "notes_on_the_results": {"notes": ["Two bands of one spin meet at the conduction bottom, to within 5 meV.", "Holes: 28.8 mₑ along b, 160 at 6° from c and 600 at 6° from the normal to the bc plane, with a harmonic mean of 71. Within the layers the mass runs from 28.8 mₑ along b to 360 at 24° from the normal to the bc plane, with a harmonic mean of 53, or 36.6 with the heavier counted as 50. Their density-of-states mass, with all bands and valleys, is 17.9 mₑ. At the edge's own wavevector, the next band of its spin lies 0.02 eV lower. Among the states within 0.1 eV of the edge, that vertical distance falls to zero.", "The gap of these bands, 1.51 eV, is well under HSE06's, 3.17, but HSE06 can overstate the gaps of such compounds, so either may be the nearer.", "The magnetic cell is twice as large as the crystal's primitive cell. That folds the bands, so the next band can be the same one, brought from another wavevector.", "The remaining notes are on the crystal's structure and ground state.", "Its volume ends 7% smaller than in the measured structure from which it began. The calculation leaves out thermal and zero-point expansion."], "on_the_method": {"known_error": "We have no test on magnets or on bands as narrow as its electrons' and holes', whose masses depend strongly on the functional, and whose real carriers often hop as small polarons."}}, "run_times": {"this_property": ["r²SCAN+rVV10 single point with band energies, 6 runs (160 atoms, 30 k-points, spin-polarised): from 1.7 min (bands at 14 k-points) to 12 min (bands at 160 k-points) on 16 vCPUs (AMD EPYC), summing to 46 min.", "BoltzTraP2, band interpolation and Boltzmann transport (160 atoms, 48 bands, 64 irreducible k-points): 11 s on 4 vCPUs (Intel Xeon).", "Together these used 12 vCPU-hours."]}}